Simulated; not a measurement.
{"formula": "NiTiVS4", "space_group": "Imma", "property": "plasma frequency and Fermi velocity", "method": {"name": "r²SCAN", "program": "The DFT code and BoltzTraP2 26.3.1", "known_error": "In our tests on 28 metals, its plasma frequencies missed the measured ones by 13% in the median and were mostly too high, most of all in the magnets Fe and FeSn, at 1.7 and 2.6 times the measured."}, "notes": ["BoltzTraP2 interpolated the bands from 1000 irreducible k-points. The sums over the Fermi surface are at 300 K, without spin–orbit coupling. The plasma frequency is Drude's, unscreened. All electrons are taken to have one mean free path λ, which isn't calculated. Correlations that make electrons heavier are left out.", "These are the figures of the magnetic order that is given, and can change much with that order.", "The remaining notes are on the crystal's structure and ground state.", "Without a U, r²SCAN can turn an insulating sulfide or selenide with moments into a metal, as r²SCAN did GaV₄S₈ in our tests, though most such metals had no gap in HSE06 either.", "r²SCAN can give a metal moments that are too large, or that the real one lacks, and can choose the wrong order."], "values": {"plasma_frequency_eV": 1.16, "rms_fermi_velocity_1e5_m_per_s": 1.74, "resistivity_times_mean_free_path_1e-16_ohm_m2": 69.9, "lowest_plasma_frequency_eV": 0.64, "highest_plasma_frequency_eV": 1.52, "resistivity_times_mean_free_path_along_best_axis_1e-16_ohm_m2": 42.4, "resistivity_times_mean_free_path_along_worst_axis_1e-16_ohm_m2": 192, "spin_polarisation_of_current_percent": 96}, "structure": {"cell": {"a": 6.95, "b": 7.103, "c": 9.694}, "sites": [["Ni", "4e", 0, 0.25, 0.632], ["Ti", "4a", 0, 0, 0], ["V", "4c", 0.25, 0.25, 0.25], ["S", "8h", 0, 0.0139, 0.2516], ["S", "8i", 0.2411, 0.25, -0.0006]], "relaxed_in": "r²SCAN", "starting_structure": "a calculated one from the Alexandria database"}, "ground_state": {"method": "r²SCAN", "program": "dft", "energy_above_hull_meV_per_atom": 11, "magnetic_order": "ferrimagnetic"}, "notes_on_the_results": {"notes": ["The plasma frequency is 1.52 eV along a, 1.14 along b and 0.64 along c, with a root mean square of 1.16.", "The resistivity times λ is 42.4 × 10⁻¹⁶ Ω m² along a, 70.7 along b and 192 along c, with a harmonic mean of 69.9.", "The mean plasma frequency is 1.14 eV for the majority spin and 0.17 eV for the minority spin, which add in squares. In these sums the two spins have 0.28 and 0.00 states per eV and atom. With one relaxation time, the current's spin polarisation is 96%, in favour of the majority spin."]}, "run_times": {"this_property": ["r²SCAN single point with band energies, 8 runs (14 atoms, 7×7×7 k-mesh, spin-polarised): from 26 s (bands at 58 k-points) to 72 s (bands at 320 k-points) on 16 vCPUs (AMD EPYC), summing to 6.5 min.", "BoltzTraP2, band interpolation and Boltzmann transport, 4 runs (14 atoms): from 4 s (13 bands, 58 irreducible k-points) to 10 s (15 bands, 1,000 irreducible k-points) on 4 vCPUs (Intel Xeon), summing to 24 s.", "Together these used 1.8 vCPU-hours."]}}